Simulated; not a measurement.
{"formula": "Y4Rh2InGe4", "space_group": "C2/m", "property": "relaxed structure and formation energy", "method": {"name": "r²SCAN", "program": "dft", "known_error": "On alloys and other crystals with few anions or none in our tests, it missed measured formation enthalpies by 0.05 eV per atom and volumes by 1.5% on average. Its competing phases and elements may have used any of our builds. Put on one zero, their energies agreed within 0.13 meV per atom in nine of ten, but about one magnetic run in fifty ended in another state."}, "notes": ["A learned potential took the relaxation's first steps, and DFT finished it. No distortion of lower symmetry was looked for, except any that an order of spins or orbitals brings, so the crystal may be unstable against one.", "The hull is built from a list of measured and predicted phases of these elements, in the same method. Most of those were relaxed by a learned potential and then loosely by DFT, which in a few left the potential's cell as it was.", "In our tests the cohesive energies of 22 transition metals missed by 0.4 eV per atom on average, and a compound carries its elements' errors in proportion.", "The states at the Fermi level are averaged over about 0.1 eV.", "A label such as Y1 counts that element's sites, in the structure's order.", "The formation energy is relative to hcp Y (ferromagnetic in r²SCAN, unlike the real metal; the moments lower that metal by about 40 meV per Y atom), fcc Rh, tetragonal In and diamond Ge.", "Our list of phases has no other structure of this formula, so none was compared."], "structure": {"cell": {"a": 15.745, "b": 4.263, "c": 7.027, "beta": 106.99}, "sites": [["Y", "4i", 0.3459, 0, 0.0697], ["Y", "4i", 0.4124, 0, 0.6161], ["Rh", "4i", 0.2194, 0, 0.6259], ["In", "2a", 0, 0, 0], ["Ge", "4i", 0.0646, 0, 0.658], ["Ge", "4i", 0.2009, 0, 0.2555]], "relaxed_in": "r²SCAN", "before_relaxation": {"source": "a guess, made by putting other elements into another crystal's structure, and relaxing or resizing it with learned potentials", "space_group": "C2/m", "cell": {"a": 15.759, "b": 4.27, "c": 7.097, "beta": 107.59}, "sites": [["Y", "4i", 0.3463, 0, 0.0708], ["Y", "4i", 0.4118, 0, 0.6151], ["Rh", "4i", 0.221, 0, 0.6222], ["In", "2a", 0, 0, 0], ["Ge", "4i", 0.0655, 0, 0.656], ["Ge", "4i", 0.2008, 0, 0.253]]}}, "values": {"formation_energy_eV_per_atom": -0.969, "energy_above_hull_meV_per_atom": 0, "cohesive_energy_eV_per_atom": 5.09, "band_gap_eV": 0.0, "states_at_fermi_level_per_eV_per_atom": 0.54, "unenhanced_sommerfeld_coefficient_mJ_per_K2_per_mol_of_atoms": 1.28, "density_g_per_cm3": 7.12, "volume_Å3_per_atom": 20.5, "magnetic_order": "none", "dimensions_of_bonding": 3, "is_polar": false, "nearest_neighbours_Å": {"Rh–Ge": 2.49, "In–Ge": 2.87, "Y–Ge": 2.93}, "neighbours": {"Y1": "5 Ge (2 at 2.93, 1 at 2.94 and 2 at 3.05 Å), 3 Rh (1 at 3.17 and 2 at 3.39 Å), 2 In at 3.37 Å and 5 Y at 3.59 to 3.80 Å", "Y2": "6 Ge (2 at 2.97, 2 at 3.08 and 2 at 3.16 Å), 3 Rh (1 at 3.06 and 2 at 3.11 Å), 2 In at 3.40 Å and 4 Y at 3.59 to 3.80 Å [1 more Ge at 3.55 Å]", "Rh": "4 Ge (2 at 2.49, 1 at 2.51 and 1 at 2.53 Å), 6 Y at 3.06 to 3.39 Å and 2 Rh at 3.10 Å", "In": "4 Ge (2 at 2.87 and 2 at 3.15 Å) and 8 Y (4 at 3.37 and 4 at 3.40 Å)", "Ge1": "1 Rh at 2.51 Å, 1 Ge at 2.54 Å (Rh–Ge–Ge 118°), 1 In at 2.87 Å and 6 Y (2 at 2.93, 2 at 2.97 and 2 at 3.16 Å)", "Ge2": "3 Rh (2 at 2.49 and 1 at 2.53 Å), 5 Y (1 at 2.94, 2 at 3.05 and 2 at 3.08 Å) and 1 In at 3.15 Å [1 more Y at 3.55 Å]"}, "lowest_mixture_of_other_formulas": [{"formula": "Y4RhInGe4", "space_group": "C2/m", "share_of_atoms": 0.588, "formation_energy_eV_per_atom": -0.947, "structure_is_by_analogy": true}, {"formula": "YRhGe", "space_group": "Pnma", "share_of_atoms": 0.225, "formation_energy_eV_per_atom": -1.051, "structure_is_from": "the Materials Project"}, {"formula": "Y3RhIn3Ge2", "space_group": "P-62m", "share_of_atoms": 0.096, "formation_energy_eV_per_atom": -0.836, "structure_is_from": "OQMD"}, {"formula": "Y4Rh7Ge6", "space_group": "Im-3m", "share_of_atoms": 0.091, "formation_energy_eV_per_atom": -1.001, "structure_is_by_analogy": true}], "energy_above_that_mixture_meV_per_atom": -5}, "notes_on_the_results": {"notes": ["The relaxed crystal is itself among the listed phases, one built by analogy with a form of Dy₄Ni₂InGe₄.", "No lower state came from starting with parallel or opposed spins."]}, "run_times": {"relaxation_and_ground_state": ["The learned potential PET-MAD, first guess at the structure, which DFT may not use (11 atoms): 12 s on 4 vCPUs (AMD EPYC).", "r²SCAN single point, 3 runs (11 atoms): from 15 s (160 k-points, light settings) to 20 s (48 k-points, spin-polarised) on 4 vCPUs (AMD EPYC), summing to 51 s.", "r²SCAN single point, 9 runs: from 11 s (11 atoms, 160 k-points, spin-polarised, light settings) to 30 s (22 atoms, 98 k-points, spin-polarised, light settings) on 16 vCPUs (AMD EPYC), summing to 2.8 min.", "r²SCAN relaxation (11 atoms, 200 k-points, 7 steps): 17 s on 16 vCPUs (AMD EPYC).", "r²SCAN single point with band energies (11 atoms, 200 k-points, bands at 282 k-points): 17 s on 16 vCPUs (AMD EPYC).", "Together these used 58 vCPU-minutes."]}}